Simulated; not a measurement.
{"formula": "EuIn2As2", "space_group": "P6_3/mmc", "property": "relaxed structure and ground state", "method": {"name": "r²SCAN+D4", "program": "dft", "in_general": "The crystal is relaxed with density functional theory in a plane-wave PAW code, using r²SCAN+D4, with spin. That is r²SCAN, a meta-GGA functional, with the D4 correction for dispersion forces. DFT starts from a learned potential's guess (PET-MAD or PET-OMat) where that lies near the starting structure, and from the starting structure too where the guess goes far. A few collinear magnetic orders are tried wherever a moment survives, and the relaxation keeps the starting symmetry unless such an order lowers it. All this is at 0 K, for perfectly ordered crystals, without zero-point energy, spin–orbit coupling or a Hubbard U. D4 adds an attraction between pairs of atoms, whose strength goes by their elements, their numbers of neighbours and their estimated charges, and a term for triples. For many elements the pairs' strength can change abruptly with the number of neighbours, which put steps of up to 40 meV per atom in the energies of their measured crystals as we scaled the cells. Such steps turned up with Be, Na, Mg, K, Ca, Cr, Mn, Fe, Co, Ni, Rb, Sr, Tc, Ru, Pd, In, Sn, Cs, Ba, Eu, Re, Os, Tl and Pb, though seldom with some of them. Smaller ones, of up to about 7 meV per atom, also turned up with some of the other elements, most often Mo and W.", "caveats": ["r²SCAN can make the volume of a compound of divalent Eu 5% too small. It also binds trivalent Eu too weakly, by about 0.6 eV for each Eu atom beyond its usual error, in our test against measurement."]}, "notes": ["r²SCAN can make the volume of a compound of divalent Eu 5% too small. It also binds trivalent Eu too weakly, by about 0.6 eV for each Eu atom beyond its usual error, in our test against measurement.", "The dispersion term of r²SCAN+D4 can change abruptly with an atom's number of neighbours. As we scaled measured crystals' cells, this put steps of up to 8 meV per atom in the energies of some with In, and of up to 4 meV per atom in the energies of some with Eu. We didn't check this crystal or its elements' references for such a step. One could make its cell and energy wrong."], "caution": "Some of these results are doubtful; see the notes after them.", "values": {"volume_Å3_per_atom": 27.5, "density_g_per_cm3": 6.42, "formation_energy_eV_per_atom": -0.799, "band_gap_eV": 0.0, "magnetic_order": "ferromagnetic", "net_spin_moment_μB_per_formula_unit": 7.0, "largest_atomic_spin_moment_μB": 6.86}, "structure": {"cell": {"a": 4.222, "c": 17.812}, "sites": [["Eu", "2a", 0, 0, 0], ["In", "4f", "1/3", "2/3", 0.1718], ["As", "4f", "1/3", "2/3", 0.6055]], "relaxed_in": "r²SCAN+D4", "starting_structure": "a measured one from the Crystallography Open Database", "before_relaxation": {"space_group": "P6_3/mmc", "cell": {"a": 4.207, "c": 17.889}, "sites": [["Eu", "2a", 0, 0, 0], ["In", "4f", "1/3", "2/3", 0.1727], ["As", "4f", "1/3", "2/3", 0.6075]]}}, "measured": ["Measured at 90 K: a = 4.207 Å and c = 17.889 Å (Goforth et al., Inorganic Chemistry, 2008; COD 4306483). The relaxed volume is 0.3% larger. In the measured cell, the relaxed fractional coordinates put every atom within 0.04 Å of its measured place."], "notes_on_the_results": {"notes": ["Relaxed EuIn₂As₂: space group P6_3/mmc, 10 atoms in the primitive cell, 27.50 Å³ per atom, 6.42 g/cm³", "Neighbours: Eu has 6 As at 3.08 Å [EuAs₆ octahedron, angles 87 to 93°]. In has 3 As at 2.71 Å and 1 In at 2.79 Å [InAs₃, with angles of 102°]. As has 3 In at 2.71 Å and 3 Eu at 3.08 Å. The shortest Eu–In distance is 3.91 Å.", "Formation energy: −0.799 eV per atom, from distorted bcc Eu (space group Cmme, antiferromagnetic in r²SCAN+D4), fcc In (space group Fm-3m, not its usual form) and grey As (space group R-3m).", "Magnetism: undecided, since the lowest states are too close to rank with confidence. One has opposed spins and no net moment, and the results here are for another, which is ferromagnetic, with a net moment of 7.00 μB per formula unit (μ₀M = 0.593 T). The moments within atomic spheres, whose radii are about 0.4 of each atom's shortest bond and so grow with it, are Eu 6.86 μB.", "This is the lowest state found from eight collinear starts. On the structure relaxed from parallel spins, rougher runs with fewer k-points give the states these energies in meV per Eu, by the share of Eu–Eu pairs that are opposed: parallel, 0; none at 4.22 Å and half at 8.91 Å, +0.8; none at 4.22 Å and all at 8.91 Å, +0.9; 2/3 at 4.22 Å and all at 8.91 Å, +10.3. With the full k-points, and relaxed only where that promised a gain, the best other state of short period lies 0.8 meV per Eu higher. An order that turns over less often, as with two layers up and two down, or unevenly, as with one spin in four, lies closer to parallel spins, at +0.6 meV per Eu with the full k-points, but isn't counted as the best other state. The list leaves out further states, from +10.4 up.", "Band gap (r²SCAN+D4): none, as the valence and conduction bands overlap, by at least 0.34 eV. The density of states at the Fermi level, averaged over about 0.1 eV, is under 0.02 per eV per atom. It isn't a half-metal: the minority spin has a gap of 0.24 eV, but the Fermi level lies 0.27 eV above it. But r²SCAN puts europium's filled 4f states too high, which often closes a gap, and makes what is said of the two spins unreliable. The electrons here nearly fill whole bands, so the real crystal may well be a semiconductor."], "on_the_method": {"caveats": ["The density of states at the Fermi level, averaged over about 0.1 eV, is under 0.02 per eV per atom. It isn't a half-metal: the minority spin has a gap of 0.24 eV, but the Fermi level lies 0.27 eV above it. But r²SCAN puts europium's filled 4f states too high, which often closes a gap, and makes what is said of the two spins unreliable."]}}, "run_times": {"this_calculation": ["r²SCAN+D4 single point, 5 runs (10 atoms, spin-polarised): from 21 s (54 k-points) to 73 s (288 k-points, light settings) on 4 vCPUs (Intel Xeon), summing to 3.1 min.", "r²SCAN+D4 single point, 10 runs (spin-polarised): from 9 s (20 atoms, 81 k-points, light settings) to 2.1 min (40 atoms, 72 k-points, light settings) on 16 vCPUs, summing to 7.6 min.", "r²SCAN+D4 relaxation (10 atoms, 243 k-points, spin-polarised, 6 steps): 13 s on 16 vCPUs (AMD EPYC).", "r²SCAN+D4 single point with band energies, 4 runs (10 atoms, 576 k-points, spin-polarised): from 12 s (bands at 20 k-points) to 55 s (bands at 22 k-points) on 16 vCPUs, summing to 1.9 min.", "Together these used 2.8 vCPU-hours."]}}